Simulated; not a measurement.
{"material": "amorphous Y₂O₃", "defect": "C in place of Y", "method": "These results are calculated by density functional theory, in the hybrid HSE06 unless a key names another functional. The film is modelled by 6 periodic cells, with no surface, which were chosen from 12 for a low energy and a wide gap. First the learned potential PET-MAD-S 1.6 quenched them from the melt at about 600 K/ps, with springs to keep hot anions from pairing. r²SCAN then aged each by keeping whichever of over 100 local disturbances lowered it, and r²SCAN+rVV10 relaxed it to zero stress. Plain r²SCAN then relaxed its atoms once more. Each site is a random Y atom of a cell. The film only relaxes about the defect, and isn't melted or annealed with it, so an impurity that was there during growth may be bonded otherwise. Our plane-wave PAW DFT code relaxed each charge at fixed volume and spin, first in r²SCAN (500 eV) from distorted starts and from the neighbouring charges' structures, and then in HSE06 (450 eV) from the best of those, at the k-point (¼, ¼, ¼), with Γ too for the band edges. Spin–orbit coupling and zero-point motion are left out. Charged cells have Kumagai and Oba's correction, and vertical levels that of Gake et al., both in our own code, with the film's dielectric constants from perturbation theory in r²SCAN, at Γ in one to three of its cells.", "known_error": "In our tests, mostly on vacancies, H and main-group guests in oxides and nitrides, a site's thermodynamic level in HSE06 moved by 0.05 eV in VASP at the same structures (root mean square), by 0.2 in a cell four times as large, and by 0.2 with 60% more starts, which moved a mean of six sites by 0.1. Most hardly moved, and a few by 1 eV or more. Those starts moved HSE06's vertical levels by 0.4 eV, and formation energies in both HSE06 and r²SCAN by 0.2, apart from two sites in Si₃N₄. Where we compared them, HSE06's gaps of such cells lay from about 1.5 eV under measured ones (SiO₂ and AlN) to about 1 over (Nb₂O₅), so whether a level near an edge is in a real film's gap isn't settled.", "check_against_measurements": "In HSE06, eleven vertical levels in amorphous oxides were 0.9 eV from measured absorption, photoemission and detrapping energies (root mean square), which misses our bar of 0.6, though an absorption also has the attraction that these leave out. The error in a change was 1.2 eV, against 2.1 for predicting none. HSE06's thermodynamic levels in two silicate glasses failed against redox potentials in melts: under 80% of pairs were in order, and changes were worse than predicting none. A melt compensates each charge and these cells don't, and the errors follow the defect's charge, by about 1 eV for each unit.", "definitions": "A level is the Fermi level at which two relaxed charges are equal in energy, whatever barrier lies between them. A vertical level keeps the atoms of its first charge, and has no attraction between electron and hole. Each method's edges are its own highest filled and lowest empty levels of the same cell with nothing added. They can be tail states, and they and the film's own traps can lie on the miscoordinated atoms that a fast quench leaves. U is the level at which a charge gains an electron less that at which it loses one. It is given only at sites where every carrier is on or beside the defect, and the spin on the C changes in both steps with no bond between anions made or broken, so its mean needn't be the difference of the mean levels. A carrier counts as spread if under about half of it lies in a sphere of 15 atoms' volume. So small a cell can't hold a shallow, hydrogen-like state. A state with no unpaired electron is spin-restricted. Each method has its own state of each charge, which is the lowest that it found, except that one with a spread carrier has to be 0.7 eV lower to count, and one with a carrier trapped elsewhere 0.5 eV. Charges that weren't tried can be lower, as the film itself can trap further carriers. A bond is any contact within 0.45 Å of the covalent radii's sum that no third atom bridges at over 80°. Formation energies have the Fermi level at the method's own valence edge, and exchange atoms with graphite and hcp Y. They leave out what the glass itself gained, where undoing the defect shows a gain. If the C held all the change, its formal valence would be the charge plus 3. An atom's spin or share is that in its Voronoi cell.", "charges_tried": ["+1", "0", "−1"], "site": "1 of 6", "caution": "Some of these results are doubtful; see the notes after them.", "place_angstrom": [1.54, 3.42, 10.1], "bonds_of_the_Y_that_was_there_in_r2scan": "O at 2.21, O at 2.25, O at 2.26, O at 2.26, O at 2.28, O at 2.62 Å", "the_host_cells_atoms_by_number_of_bonds_in_r2scan": {"O": {"3": 5, "4": 50, "5": 8}, "Y": {"5": 7, "6": 25, "7": 10}}, "structure_before_relaxing_made_from_the_r2scan_host": {"lattice_angstrom": [[11.447, -0.63, -0.244], [-0.638, 11.466, -0.022], [-0.244, -0.023, 11.673]], "positions_angstrom": {"O1": [-1.3, 8.05, 9.41], "O2": [4.0, 6.81, 1.07], "O3": [8.8, 2.86, 5.85], "O4": [5.78, 7.63, 10.73], "O5": [1.81, 8.59, 10.9], "O6": [0.43, 0.44, 5.36], "O7": [6.65, 5.48, 5.06], "O8": [5.07, 10.52, 9.45], "O9": [8.83, 3.55, 8.6], "O10": [-0.7, 9.16, 1.56], "O11": [3.19, 5.46, 10.07], "O12": [2.24, 10.98, 5.9], "O13": [8.28, -0.29, 6.14], "O14": [6.26, 0.09, 3.66], "O15": [3.52, 0.38, 0.17], "O16": [0.03, 3.44, 5.48], "O17": [-0.06, -0.43, 8.0], "O18": [3.64, 8.21, 5.31], "O19": [1.57, 3.21, 3.0], "O20": [1.84, 8.87, 2.62], "O21": [0.8, 0.23, 2.47], "O22": [4.72, 2.77, 2.0], "O23": [3.01, 5.08, 6.77], "O24": [7.94, 8.95, 0.89], "O25": [8.37, 0.71, 9.54], "O26": [5.53, 4.9, 7.53], "O27": [2.99, 2.26, 8.83], "O28": [9.39, 0.52, 3.33], "O29": [6.64, 1.1, 11.92], "O30": [5.51, 8.12, 3.34], "O31": [0.7, 2.22, -0.08], "O32": [1.08, 6.11, 1.84], "O33": [-0.35, 8.97, 4.67], "O34": [5.81, 2.56, 5.43], "O35": [0.27, 5.18, 10.81], "O36": [4.89, 10.85, 6.35], "O37": [9.27, 5.97, 3.02], "O38": [9.59, -0.06, 0.45], "O39": [6.35, 5.49, 1.85], "O40": [11.61, 1.63, 8.48], "O41": [9.11, 3.28, -0.02], "O42": [0.09, 5.55, 8.01], "O43": [2.23, 10.83, 8.69], "O44": [5.15, 9.82, 0.6], "O45": [5.81, 1.82, 8.56], "O46": [5.98, 4.23, 10.79], "O47": [6.59, 8.0, 6.32], "O48": [10.36, 3.0, 2.43], "O49": [-0.21, 10.53, -0.76], "O50": [1.36, 8.22, 7.58], "O51": [3.91, 5.42, 4.12], "O52": [2.92, 2.34, 5.83], "O53": [8.22, 9.22, 4.02], "O54": [7.69, 6.01, 8.68], "O55": [8.14, 9.51, 9.65], "O56": [3.49, 0.3, 3.05], "O57": [7.76, 3.11, 3.06], "O58": [9.33, 6.18, -0.13], "O59": [0.42, 6.11, 4.71], "O60": [4.09, 7.62, 8.34], "O61": [9.28, 5.51, 5.91], "O62": [2.62, 3.92, 0.46], "O63": [9.37, 8.07, 6.42], "Y64": [1.16, 10.48, 4.11], "Y65": [1.22, 10.2, 0.86], "Y66": [7.77, 1.39, 4.68], "Y67": [0.34, 4.14, 1.16], "Y68": [1.62, 0.89, 7.28], "Y69": [4.86, 6.48, 6.02], "Y70": [3.28, 9.46, 7.07], "Y71": [6.36, 11.52, 7.91], "Y72": [11.13, 6.74, 6.16], "Y73": [5.57, 5.92, 9.46], "Y74": [9.8, 5.29, 9.64], "Y75": [4.41, 0.82, 4.96], "Y76": [7.59, 4.46, 6.9], "Y77": [2.62, 1.95, 1.62], "Y78": [8.35, 4.93, 1.28], "Y79": [1.99, 4.41, 4.89], "Y80": [5.32, 0.27, 1.66], "Y81": [4.69, 4.58, 0.61], "Y82": [-2.12, 10.66, 2.46], "Y83": [8.75, 1.7, 1.48], "Y84": [0.02, 1.93, 3.84], "Y85": [0.39, 9.52, 9.13], "Y86": [10.55, 3.02, 7.24], "Y87": [8.13, 7.09, 4.72], "Y88": [9.85, 4.14, 4.25], "Y89": [2.1, 6.53, 0.02], "Y90": [10.53, 0.22, 10.05], "Y91": [3.43, 7.42, 3.22], "Y92": [7.4, 2.61, 10.11], "Y93": [9.57, 10.1, 5.76], "Y94": [6.12, 7.79, 1.3], "Y95": [7.08, 10.56, -0.57], "Y96": [2.21, 6.3, 8.28], "Y97": [4.32, 3.16, 7.29], "Y98": [4.16, 0.7, 9.82], "Y99": [4.05, 8.82, 10.4], "Y100": [8.08, 8.0, 8.1], "Y101": [6.09, 9.63, 4.83], "Y102": [5.78, 4.07, 3.63], "Y103": [9.33, 8.27, 11.15], "Y104": [-0.12, 7.55, 2.96], "C105": [1.54, 3.42, 10.1]}}, "gap_in_hse06_ev": 5.4, "gap_in_r2scan_ev": 4.39, "levels": [{"charges": "+1/0", "above_valence_edge_in_hse06_ev": 4.96, "below_conduction_edge_in_hse06_ev": 0.45, "above_valence_edge_in_r2scan_ev": 4.06}, {"charges": "0/−1", "above_valence_edge_in_hse06_ev": 3.08, "below_conduction_edge_in_hse06_ev": 2.32, "above_valence_edge_in_r2scan_ev": 2.09}, {"charges": "+1/−1", "above_valence_edge_in_hse06_ev": 4.02, "below_conduction_edge_in_hse06_ev": 1.39, "above_valence_edge_in_r2scan_ev": 3.07}], "vertical_levels": [{"from_charge": "0", "to_charge": "+1", "above_valence_edge_in_hse06_ev": 2.22, "below_conduction_edge_in_hse06_ev": 3.18}, {"from_charge": "0", "to_charge": "−1", "above_valence_edge_in_hse06_ev": 5.69, "below_conduction_edge_in_hse06_ev": -0.29, "notes_on_hse06": ["Here it lies within the conduction band."]}, {"from_charge": "−1", "to_charge": "0", "above_valence_edge_in_hse06_ev": 0.65, "below_conduction_edge_in_hse06_ev": 4.75}], "u_by_charge_in_hse06_ev": {"0": -1.88}, "gained_by_the_glass_itself_in_r2scan_ev": 0.27, "states_in_hse06": [{"charge": "+1", "unpaired_electrons": 0, "lowest_of_the_charges_tried_at_fermi_levels": "below 4.02 eV", "correction_included_in_hse06_ev": -0.16, "bonds_of_the_added_C": "O at 1.29, O at 1.29, O at 1.29 Å", "other_minima": [{"uncorrected_energy_over_this_in_hse06_ev": 0.25, "unpaired_electrons": 0}], "unpaired_electrons_tried_in_either_method": [0], "starts": {"HSE06": 2, "r²SCAN": 14}, "largest_force_ev_per_angstrom": 0.035, "relaxed_positions_of_atoms_that_moved_over_0.15_angstrom": {"O1": [-1.28, 8.13, 9.22], "O2": [2.85, 6.34, 1.88], "O3": [9.0, 2.8, 5.52], "O4": [5.34, 6.96, 11.38], "O5": [1.75, 8.83, 10.94], "O6": [0.62, 0.67, 5.31], "O7": [6.61, 5.51, 5.3], "O8": [4.74, 10.18, 9.34], "O9": [9.1, 3.49, 8.38], "O10": [-0.39, 8.45, 0.86], "O11": [2.8, 6.23, 10.69], "O12": [2.31, 10.79, 5.82], "O13": [8.45, -0.51, 6.51], "O14": [6.42, 0.28, 3.64], "O15": [3.42, 0.18, 0.43], "O16": [0.2, 3.94, 4.86], "O17": [-0.16, -0.59, 7.93], "O18": [4.05, 8.37, 5.54], "O19": [1.21, 3.21, 2.31], "O20": [1.63, 9.08, 2.56], "O21": [0.92, 0.41, 2.27], "O22": [4.06, 3.6, 2.32], "O23": [3.74, 5.01, 7.53], "O24": [7.99, 8.88, 0.71], "O26": [6.35, 4.08, 8.49], "O27": [2.59, 2.17, 9.46], "O28": [9.47, 0.14, 3.94], "O29": [6.14, 0.85, 12.0], "O30": [4.72, 9.07, 2.96], "O31": [1.02, 2.32, -0.88], "O32": [0.12, 5.69, 2.15], "O33": [-0.92, 9.71, 3.89], "O34": [6.03, 2.58, 5.82], "O35": [-0.14, 5.45, 11.01], "O36": [5.04, 10.95, 6.4], "O37": [9.04, 6.13, 2.83], "O38": [9.07, 0.05, 0.97], "O39": [5.99, 5.85, 2.12], "O40": [11.46, 1.45, 7.74], "O41": [8.83, 3.23, 0.07], "O42": [0.21, 5.64, 7.91], "O44": [5.25, 9.61, 0.38], "O45": [5.68, 1.46, 8.93], "O46": [6.04, 4.29, 11.23], "O47": [6.74, 8.09, 6.19], "O48": [9.97, 2.54, 2.34], "O49": [-0.5, 10.67, -0.92], "O50": [1.53, 8.15, 7.72], "O51": [3.81, 5.72, 4.51], "O52": [3.22, 2.08, 6.39], "O53": [7.46, 8.77, 3.48], "O54": [7.84, 6.19, 8.08], "O55": [7.72, 9.41, 9.45], "O56": [3.57, 0.55, 3.25], "O57": [7.51, 3.58, 2.85], "O58": [8.53, 6.15, -0.82], "O59": [1.01, 7.01, 4.53], "O60": [4.25, 7.53, 8.43], "O61": [9.55, 5.39, 5.65], "O62": [2.93, 3.25, -0.28], "O63": [9.66, 8.08, 6.0], "Y64": [1.16, 10.73, 3.97], "Y65": [0.97, 10.31, 0.71], "Y66": [7.82, 1.1, 5.13], "Y67": [-0.32, 3.94, 0.84], "Y69": [4.9, 6.55, 6.36], "Y70": [3.37, 9.54, 7.31], "Y71": [6.34, 11.13, 8.17], "Y72": [11.34, 6.63, 6.18], "Y73": [6.34, 5.91, 9.71], "Y74": [9.86, 5.33, 9.28], "Y75": [4.51, 0.88, 5.18], "Y76": [7.72, 4.27, 6.76], "Y77": [2.8, 1.95, 1.71], "Y78": [7.81, 5.05, 1.03], "Y79": [1.81, 4.94, 3.53], "Y80": [5.15, -0.41, 1.89], "Y81": [4.36, 5.13, 0.59], "Y82": [-2.49, 10.64, 2.63], "Y83": [8.02, 1.79, 1.62], "Y84": [-0.06, 2.0, 3.69], "Y86": [10.82, 3.18, 6.76], "Y88": [9.61, 4.14, 3.78], "Y89": [1.36, 6.9, 0.35], "Y90": [10.53, 0.22, 9.24], "Y91": [3.1, 7.74, 3.64], "Y92": [7.34, 2.68, 9.93], "Y93": [9.73, 10.27, 5.59], "Y94": [6.18, 8.03, 1.64], "Y96": [2.33, 6.16, 8.59], "Y97": [4.61, 3.05, 7.66], "Y98": [4.21, 0.4, 10.15], "Y99": [3.95, 8.35, 10.5], "Y100": [8.34, 8.22, 7.74], "Y101": [5.84, 9.55, 4.83], "Y102": [5.55, 4.39, 3.71], "Y103": [9.19, 8.2, 10.9], "Y104": [-0.38, 7.76, 2.92], "C105": [2.0, 2.58, 10.52]}}, {"charge": "0", "unpaired_electrons": 1, "carriers": "on or beside the defect", "bonds_of_the_added_C": "O at 1.33, O at 1.35, O at 1.37, Y at 2.96 Å", "atoms_with_most_spin": [{"atom": "C105", "spin": 0.52}, {"atom": "O31", "spin": 0.12, "from_the_added_atom_angstrom": 1.4, "bonds": "C at 1.37, Y at 2.31, Y at 2.38 Å"}, {"atom": "O62", "spin": 0.1, "from_the_added_atom_angstrom": 1.3, "bonds": "C at 1.35, Y at 2.21, Y at 2.46 Å"}], "other_minima": [{"uncorrected_energy_over_this_in_hse06_ev": 0.09, "unpaired_electrons": 1}], "unpaired_electrons_tried_in_either_method": [1], "starts": {"HSE06": 2, "r²SCAN": 25}, "largest_force_ev_per_angstrom": 0.037, "relaxed_positions_of_atoms_that_moved_over_0.15_angstrom": {"O1": [-1.22, 8.12, 9.29], "O2": [3.57, 6.7, 1.74], "O3": [8.85, 2.72, 5.73], "O4": [5.6, 7.07, 11.42], "O5": [1.89, 9.0, 11.0], "O6": [0.44, 0.6, 5.4], "O7": [6.65, 5.48, 5.26], "O8": [4.98, 10.29, 9.43], "O10": [-0.68, 9.05, 1.29], "O11": [3.08, 6.36, 10.73], "O12": [2.12, 10.76, 6.0], "O13": [8.2, -0.44, 6.11], "O14": [6.14, -0.02, 3.8], "O15": [3.54, 0.19, 0.65], "O16": [0.12, 3.77, 5.37], "O17": [-0.29, -0.72, 7.89], "O18": [4.01, 8.18, 5.7], "O19": [2.16, 2.91, 3.64], "O20": [1.84, 9.08, 2.54], "O21": [0.88, 0.41, 2.38], "O22": [4.58, 3.5, 1.97], "O23": [3.09, 5.09, 7.32], "O24": [7.94, 8.97, 0.72], "O25": [8.28, 0.71, 9.4], "O26": [5.77, 4.57, 8.05], "O27": [2.19, 3.83, 9.62], "O29": [6.82, 1.18, 11.77], "O30": [4.78, 8.78, 3.2], "O31": [1.94, 3.14, 0.11], "O32": [0.6, 6.07, 1.89], "O33": [-0.89, 9.7, 4.0], "O34": [5.93, 2.54, 5.23], "O35": [0.26, 5.86, 10.82], "O36": [4.78, 10.85, 6.46], "O37": [9.28, 5.91, 2.87], "O39": [6.38, 5.79, 2.16], "O40": [11.42, 1.32, 8.16], "O41": [9.31, 3.4, -0.07], "O42": [-0.08, 5.52, 8.01], "O43": [2.13, 11.06, 8.8], "O44": [5.25, 9.74, 0.48], "O45": [5.61, 1.63, 8.83], "O46": [6.29, 4.36, 11.1], "O47": [6.84, 8.01, 6.25], "O48": [10.64, 2.83, 2.25], "O49": [-0.31, 10.65, -0.93], "O50": [1.56, 8.02, 7.92], "O51": [3.93, 5.43, 4.61], "O52": [3.05, 2.28, 6.62], "O53": [7.64, 8.83, 3.54], "O54": [8.0, 6.13, 8.2], "O55": [8.06, 9.53, 9.49], "O56": [3.48, 0.42, 3.44], "O57": [7.87, 3.14, 2.95], "O58": [8.72, 6.26, -0.66], "O59": [0.99, 7.1, 4.75], "O60": [4.83, 7.42, 8.6], "O61": [9.46, 5.36, 5.69], "O62": [3.82, 2.47, -1.09], "O63": [9.64, 8.02, 6.02], "Y64": [1.12, 10.63, 4.08], "Y65": [1.0, 10.47, 0.79], "Y66": [7.71, 1.29, 4.57], "Y67": [0.09, 4.38, 0.72], "Y68": [1.5, 0.74, 7.32], "Y69": [4.95, 6.38, 6.57], "Y70": [3.28, 9.46, 7.28], "Y71": [6.22, 11.4, 7.97], "Y72": [11.27, 6.56, 6.31], "Y73": [6.38, 6.03, 9.66], "Y74": [9.8, 5.34, 9.43], "Y75": [4.42, 0.93, 5.3], "Y76": [7.62, 4.29, 6.81], "Y77": [3.06, 2.05, 1.89], "Y78": [8.1, 5.04, 1.03], "Y79": [2.32, 4.16, 5.4], "Y80": [4.84, -0.85, 2.23], "Y81": [4.68, 5.22, 0.58], "Y84": [0.19, 2.04, 3.78], "Y85": [0.53, 9.48, 9.22], "Y88": [9.72, 4.0, 4.0], "Y89": [1.87, 7.16, 0.49], "Y90": [10.29, -0.11, 9.37], "Y91": [3.12, 7.37, 3.77], "Y93": [9.54, 10.17, 5.48], "Y94": [6.24, 8.02, 1.73], "Y96": [1.88, 5.94, 8.96], "Y97": [4.06, 3.27, 8.32], "Y98": [4.25, 0.36, 10.32], "Y99": [4.18, 8.35, 10.48], "Y100": [8.42, 8.18, 7.79], "Y101": [5.91, 9.51, 4.97], "Y102": [5.72, 4.22, 3.68], "Y103": [9.25, 8.29, 10.99], "Y104": [-0.28, 7.72, 3.0], "C105": [2.62, 3.37, 10.8]}}, {"charge": "−1", "unpaired_electrons": 0, "carriers": "on or beside the defect", "lowest_of_the_charges_tried_at_fermi_levels": "above 4.02 eV", "correction_included_in_hse06_ev": 0.37, "bonds_of_the_added_C": "O at 1.28, O at 1.28, Y at 2.58 Å", "other_minima": [{"uncorrected_energy_over_this_in_hse06_ev": 1.14, "unpaired_electrons": 0}], "unpaired_electrons_tried_in_either_method": [0, 2], "starts": {"HSE06": 2, "r²SCAN": 37}, "largest_force_ev_per_angstrom": 0.025, "relaxed_positions_of_atoms_that_moved_over_0.15_angstrom": {"O1": [-1.2, 8.16, 9.22], "O2": [3.82, 7.0, 1.41], "O3": [8.9, 2.71, 5.88], "O4": [5.55, 7.06, 11.2], "O5": [1.79, 8.93, 10.95], "O6": [0.52, 0.62, 5.26], "O8": [4.84, 10.23, 9.27], "O10": [-0.72, 8.95, 1.18], "O11": [2.93, 6.24, 10.59], "O12": [2.24, 10.68, 5.8], "O13": [8.3, -0.57, 6.16], "O15": [3.51, 0.25, 0.36], "O16": [0.09, 3.75, 5.26], "O17": [-0.01, -0.89, 7.56], "O18": [4.08, 8.27, 5.46], "O19": [1.64, 3.32, 2.88], "O20": [1.68, 8.99, 2.49], "O21": [0.74, 0.26, 2.32], "O22": [4.45, 3.5, 1.95], "O23": [3.15, 5.03, 6.66], "O24": [7.91, 8.95, 0.65], "O26": [5.82, 4.78, 7.79], "O27": [2.98, 3.73, 9.07], "O28": [9.41, 0.32, 3.46], "O29": [6.47, 0.84, 12.15], "O30": [4.79, 9.12, 2.97], "O31": [0.78, 2.41, 0.18], "O32": [1.13, 6.03, 2.23], "O33": [-0.84, 9.59, 3.95], "O35": [-0.09, 5.78, 11.29], "O37": [9.35, 5.82, 2.78], "O39": [6.39, 5.7, 1.98], "O40": [11.49, 1.33, 8.23], "O41": [9.0, 3.19, 0.05], "O43": [2.15, 11.03, 8.64], "O44": [5.2, 9.66, 0.31], "O45": [5.77, 1.63, 8.74], "O46": [6.28, 4.37, 10.91], "O47": [6.8, 7.94, 6.13], "O48": [10.3, 2.82, 2.37], "O49": [-0.37, 10.75, -0.97], "O50": [1.59, 8.06, 7.83], "O51": [4.02, 5.65, 4.19], "O52": [3.04, 2.01, 6.28], "O53": [7.6, 8.75, 3.41], "O54": [8.09, 6.17, 8.15], "O55": [7.68, 9.32, 9.38], "O56": [3.47, 0.53, 3.13], "O57": [7.69, 2.98, 3.2], "O58": [8.69, 6.29, -0.79], "O59": [1.0, 6.89, 4.81], "O60": [4.38, 7.32, 8.36], "O61": [9.53, 5.36, 5.73], "O62": [3.46, 3.25, -0.5], "O63": [9.6, 7.98, 5.9], "Y64": [1.14, 10.64, 3.95], "Y65": [1.02, 10.4, 0.72], "Y66": [7.72, 1.26, 4.81], "Y67": [0.2, 4.23, 1.14], "Y68": [1.52, 0.74, 7.22], "Y69": [4.97, 6.4, 6.21], "Y70": [3.38, 9.44, 7.2], "Y71": [6.4, 11.22, 8.02], "Y72": [11.28, 6.62, 6.36], "Y73": [6.38, 6.06, 9.51], "Y74": [9.95, 5.38, 9.44], "Y75": [4.41, 0.77, 5.11], "Y76": [7.75, 4.42, 6.8], "Y77": [2.83, 2.12, 1.48], "Y78": [8.15, 5.07, 0.87], "Y79": [1.97, 4.82, 4.59], "Y80": [5.2, -0.35, 1.86], "Y81": [4.69, 5.15, 0.43], "Y82": [-2.16, 10.54, 2.36], "Y83": [8.55, 1.63, 1.57], "Y84": [0.09, 1.99, 3.66], "Y86": [10.72, 2.98, 7.13], "Y87": [8.2, 6.98, 4.55], "Y88": [9.59, 3.95, 4.07], "Y89": [1.81, 7.05, 0.37], "Y90": [10.65, 0.65, 10.28], "Y91": [3.24, 7.64, 3.43], "Y93": [9.66, 10.15, 5.43], "Y94": [6.09, 8.0, 1.56], "Y96": [2.39, 5.97, 8.5], "Y97": [4.45, 3.15, 7.39], "Y98": [4.21, 0.47, 10.03], "Y99": [4.03, 8.35, 10.42], "Y100": [8.4, 8.2, 7.67], "Y101": [5.94, 9.54, 4.82], "Y103": [9.2, 8.33, 10.86], "C105": [3.2, 2.84, 9.96]}}], "notes_on_the_results": {"caution": ["This cell began to crystallise in the search, at one charge or more, by the strength of its Bragg reflections. So its levels and bonds needn't be an amorphous film's, and its searched states are given no formation energy."]}}